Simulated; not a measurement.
{"formula": "Sr2SnS3F2", "space_group": "Pnma", "property": "large polarons", "method": {"name": "r²SCAN, by Fröhlich's model and Feynman's solution of it, from the band masses, the Born charges and the vibrations at Γ", "program": "dft", "known_error": "In our tests on six simple semiconductors and halides, the electrons' coupling lay within 20% of the value that follows from measurements in five (listed by Devreese, arXiv:cond-mat/0004497) and was half of it in CuCl (whose measured phonon we took from memory), and holes, edges of d or f bands and compounds of Pb, Bi or Po weren't tested."}, "notes": ["Spin–orbit coupling is left out. Where an edge is made of the levels of Sn, other than s levels, it can change that carrier's mass severalfold, and the other values change with the mass.", "Masses are in electron masses, at the polar phonons' energy from each band edge, and α is the Fröhlich coupling. The model leaves out short-range forces, which can trap a carrier whatever its α.", "The remaining notes are on the crystal's structure and ground state.", "The gap in r²SCAN is typically 20 to 30% too narrow, by our tests."], "structure": {"cell": {"a": 5.967, "b": 18.898, "c": 5.975}, "sites": [["Sr", "8d", 0.2469, 0.073, -0.0024], ["Sn", "4c", 0.343, 0.25, 0.5727], ["S", "4c", 0.2511, 0.25, -0.0238], ["S", "8d", 0.2571, 0.6326, -0.0137], ["F", "8d", 0.0008, 0.4997, 0.2525]], "relaxed_in": "r²SCAN", "starting_structure": "a measured one from the Crystallography Open Database"}, "values": {"electron_frohlich_coupling": 2.45, "electron_polaron_binding_meV": 90, "electron_polaron_mass_m_e": 1.3, "hole_frohlich_coupling": null, "hole_polaron_binding_meV": null, "hole_polaron_mass_m_e": null, "mean_longitudinal_polar_phonon_meV": 36}, "ground_state": {"method": "r²SCAN", "program": "dft", "energy_above_hull_meV_per_atom": 0, "magnetic_order": "none"}, "notes_on_the_results": {"notes": ["ε∞ is 4.19 and ε₀ is 10.3, and 1/ε∞ − 1/ε₀, as a mean over directions, is 0.141. The longitudinal polar modes that screen most lie between 22 and 47 meV.", "Electrons, at Γ: the conductivity mass is 0.80, and α uses ⟨√m⟩² = 0.76. Summed over the polar modes, α is 2.45, and with a mean phonon of 36 meV the length √(ħ/2mω) is 11.9 Å. The polaron is bound by 90.2 meV, and its mass is 1.3.", "Holes, at Γ: by our interpolation, one of their bands is flat, or curves the other way, in some direction, so no mass is given, and the model isn't applied.", "Each band within 0.12 eV of an edge is calculated out to 0.4 Å⁻¹ from it, and interpolated smoothly between the calculated directions. The conductivity mass is from the carriers' mean squared speed in those bands, by Boltzmann's weights. Their kT is set to two fifths of the phonons' energy, so that a parabolic band's current would be carried at that energy.", "For the coupling and the range of masses, a band is taken as a parabola in each direction, which understates α and the polaron's mass where it flattens further out. Where it doesn't reach the phonons' energy, the parabola is fitted where it comes nearest to that, and is rough. In the coupling, a split-off band counts by its Boltzmann factor at 300 K, or is left out if it's over 0.04 eV away and flat in some direction. A polaron's mass is the conductivity mass times the factor that Feynman's whole solution gives for the ellipsoid that best fits its band."]}, "run_times": {"this_property": ["r²SCAN DFPT Γ-point phonons, permittivity and Born charges with their ground state (32 atoms, 24 k-points, further k-points of its own for the field's response): 3.0 min on 16 vCPUs (AMD EPYC).", "r²SCAN single point with band energies, 2 runs (32 atoms, 16 k-points): 33 s (bands at 169 k-points) and 41 s (bands at 56 k-points) on 16 vCPUs.", "Together these used 69 vCPU-minutes."]}}